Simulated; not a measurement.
{"formula": "CsKZnH4", "space_group": "Cmcm", "property": "spin–orbit splittings at the band edges", "method": {"name": "r²SCAN with spin–orbit coupling", "program": "dft", "known_error": "In our tests on 11 semiconductors with no atom heavier than tellurium, r²SCAN's split-off energies were typically 5% under the measured ones (in Carrier and Wei, arXiv:cond-mat/0403409), while its gaps are usually too narrow, and its spin splittings have had only one test against measurement (Sakano et al., arXiv:1205.3005)."}, "notes": ["The bands, and so the gap, were made self-consistent with spin–orbit coupling, with no atom moved.", "The crystal has an inversion, which with time reversal keeps every level twofold, so no band's spins are split.", "Coordinates of k are in the reciprocal axes of the conventional cell.", "The remaining notes are on the crystal's structure and ground state.", "The gap in r²SCAN is typically 20 to 30% too narrow, by our tests."], "values": {"r²SCAN_gap_without_the_coupling_eV": 3.84, "r²SCAN_gap_with_the_coupling_eV": 3.84, "valence_top_at": "zone-boundary point k = (0, 1, 0)", "conduction_bottom_at": "zone-boundary point k = (0, 1, 0)", "valence_spin_splitting_meV": 0, "valence_spin_splitting_coefficient_α_eV_Å": 0, "conduction_spin_splitting_meV": 0, "conduction_spin_splitting_coefficient_α_eV_Å": 0}, "structure": {"cell": {"a": 5.478, "b": 10.171, "c": 10.434}, "sites": [["Cs", "4a", 0, 0, 0], ["K", "4c", 0, 0.2904, 0.25], ["Zn", "4c", 0, 0.6226, 0.25], ["H", "8f", 0, 0.2852, 0.6197], ["H", "8g", 0.242, 0.5301, 0.25]], "relaxed_in": "r²SCAN", "starting_structure": "a calculated one from the Alexandria database"}, "ground_state": {"method": "r²SCAN", "program": "dft", "energy_above_hull_meV_per_atom": 52, "magnetic_order": "none"}, "notes_on_the_results": {"notes": ["Without the coupling, neither edge is a threefold level that lies clear of the other bands, so no split-off energy is given."]}, "run_times": {"this_property": ["r²SCAN+SOC single point with band energies (14 atoms, 48 k-points, with a search for the band edges over many further k-points): 17 s on 16 vCPUs (Intel Xeon)."]}}